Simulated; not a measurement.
{"material": "amorphous BaO on InP", "family": "amorphous insulators on silicon, germanium and other cubic channels", "design": {"channel": "InP", "host": "Ba", "guest": null, "share": 0.1, "nitrogen": 0}, "what": "one periodic stack of amorphous BaO and InP(001), with two interfaces", "formula": "Ba61In48O73P40", "method": "A stack is periodic, with two abrupt interfaces on InP(001), and has no native oxide, interlayer, hydrogen or fixed charge. Both of the channel's faces end in In. The insulator has just enough extra anions to take the electrons of the faces' cut bonds. The insulator was melted and quenched between the faces by the learned potential PET-MAD, with every mass set to 25 u, under restraints that keep the channel whole, its back bonds free of anions, the anions apart and the film unpolarised. Then r²SCAN relaxed it for up to about eight steps at one k-point, with the channel's inner planes held, and lined up the two sides by the potentials at their atoms. The insulator's edges are medians over 6 cells of the glass alone, which PET-MAD quenched and r²SCAN relaxed. They are from PBE0 with 1/ε∞ of exact exchange, in one snapshot of PET-MAD's zero-point and 300 K vibrations. The channel's edges are HSE06's at r²SCAN's lattice, with the valence edge raised as spin–orbit coupling raises r²SCAN's. The code is our DFT code, but for the channel's lattice and spin–orbit shift and the glass's ε∞, which are VASP's.", "check_against_measurements": {"summary": "This method failed its check, against internal photoemission from one group on 12 channels and photoemission from seven groups on silicon. Between channels, a change in the insulator's conduction edge over the channel's valence edge was 0.68 eV off (root mean square), where 0.5 was allowed and predicting no change gives 0.70. A change of insulator was 0.69 eV off for electrons, against 0.64, and 0.87 for holes, against 0.92. Without silica, both were about twice as far off as predicting no change. Against internal photoemission, the conduction edges of insulators other than silica lay 0.5 eV too low on silicon, on average, and 0.5 eV too high on germanium. Barriers for holes were 0.7 eV too high on average, and Al₂O₃'s and HfO₂'s on silicon 0.9 to 2.3 eV too high. Nine of the alloy channels weren't compared, SiGe among them. The channel's gap, which the barrier for electrons subtracts, is unchecked, as are the density, the permittivity and the bonds.", "properties": {}}, "caveats": ["The potential feels no long-range field, and it sets where the ions near the interface end up, and so the interface's dipole. Melting eight pairs again in r²SCAN moved their mean barriers by up to 0.7 eV, and the standard errors leave that out.", "A stack has a gap if r²SCAN gives it over 0.3 eV at its one k-point. The others are averaged in, and the mean is unsound if they are the majority.", "By our own rule, a cell is partly crystallised if its cations' strongest Bragg peak is over half a perfect crystal's. Glassy ones have 0.15 to 0.4 of it, and some lie between.", "The hybrid's gaps of these glasses can miss those of real films by about 2 eV either way. Silica's is 9.9 eV against a measured 8.9 (Afanas'ev and Stesmans, 2000)."], "this_stack": {"electron_barrier_ev": 1.764, "hole_barrier_ev": 0.603, "r2scan_gap_at_one_k_point_ev": 1.095}, "mean_of_all_stacks": {"electron_barrier_ev": 1.563, "hole_barrier_ev": 0.804, "percent_with_a_gap": 100.0}, "partly_crystallised": false, "strongest_bragg_peak_of_the_cations": 0.257, "mean_atom_of_the_channel_faces": {"bonds_to_insulator_anions": 2.0, "bonds_to_insulator_cations": 0.0, "bonds_along_the_face": 0.0, "share_with_under_four_bonds": 0.0}, "largest_force_left_ev_angstrom": 0.256, "quench_ps": 13.8, "structure_from_learned_potential": {"lattice_angstrom": [[11.81, 0.0, 0.0], [0.0, 11.81, 0.0], [0.0, 0.0, 40.793]], "sites_fractional": [["In", 0.0217, 0.0155, 0.3586], ["In", 0.2469, 0.2408, 0.3622], ["In", 0.9878, 0.4933, 0.3581], ["In", 0.2187, 0.7, 0.367], ["In", 0.5434, 0.0442, 0.3627], ["In", 0.7622, 0.2685, 0.3575], ["In", 0.4669, 0.4618, 0.366], ["In", 0.7975, 0.8058, 0.367], ["P", 0.1256, 0.3718, 0.3262], ["P", 0.3836, 0.1263, 0.3265], ["P", 0.1366, 0.8656, 0.3286], ["P", 0.3709, 0.6146, 0.3293], ["P", 0.6196, 0.3838, 0.3264], ["P", 0.8812, 0.1292, 0.325], ["P", 0.635, 0.8821, 0.3304], ["P", 0.8699, 0.6389, 0.3279], ["In", 0.0031, 0.2524, 0.2884], ["In", 0.2547, 0.9983, 0.2907], ["In", 0.0031, 0.7525, 0.2902], ["In", 0.2497, 0.4993, 0.2895], ["In", 0.5014, 0.2528, 0.2891], ["In", 0.7521, 0.0018, 0.2895], ["In", 0.4999, 0.7495, 0.2924], ["In", 0.7504, 0.5076, 0.2902], ["P", 0.125, 0.125, 0.2533], ["P", 0.375, 0.375, 0.2533], ["P", 0.125, 0.625, 0.2533], ["P", 0.375, 0.875, 0.2533], ["P", 0.625, 0.125, 0.2533], ["P", 0.875, 0.375, 0.2533], ["P", 0.625, 0.625, 0.2533], ["P", 0.875, 0.875, 0.2533], ["In", 0.0, 0.0, 0.2171], ["In", 0.25, 0.25, 0.2171], ["In", 0.0, 0.5, 0.2171], ["In", 0.25, 0.75, 0.2171], ["In", 0.5, 0.0, 0.2171], ["In", 0.75, 0.25, 0.2171], ["In", 0.5, 0.5, 0.2171], ["In", 0.75, 0.75, 0.2171], ["P", 0.125, 0.375, 0.1809], ["P", 0.375, 0.125, 0.1809], ["P", 0.125, 0.875, 0.1809], ["P", 0.375, 0.625, 0.1809], ["P", 0.625, 0.375, 0.1809], ["P", 0.875, 0.125, 0.1809], ["P", 0.625, 0.875, 0.1809], ["P", 0.875, 0.625, 0.1809], ["In", 0.0, 0.25, 0.1448], ["In", 0.25, 0.0, 0.1448], ["In", 0.0, 0.75, 0.1448], ["In", 0.25, 0.5, 0.1448], ["In", 0.5, 0.25, 0.1448], ["In", 0.75, 0.0, 0.1448], ["In", 0.5, 0.75, 0.1448], ["In", 0.75, 0.5, 0.1448], ["P", 0.125, 0.125, 0.1086], ["P", 0.375, 0.375, 0.1086], ["P", 0.125, 0.625, 0.1086], ["P", 0.375, 0.875, 0.1086], ["P", 0.625, 0.125, 0.1086], ["P", 0.875, 0.375, 0.1086], ["P", 0.625, 0.625, 0.1086], ["P", 0.875, 0.875, 0.1086], ["In", 0.9957, 0.0042, 0.0725], ["In", 0.2501, 0.2497, 0.0735], ["In", 0.9944, 0.4987, 0.0717], ["In", 0.2507, 0.7496, 0.0745], ["In", 0.5063, 0.0007, 0.0715], ["In", 0.7515, 0.2494, 0.0693], ["In", 0.4998, 0.5017, 0.0729], ["In", 0.7491, 0.7502, 0.0714], ["P", 0.1243, 0.3711, 0.0367], ["P", 0.3758, 0.127, 0.0366], ["P", 0.1262, 0.8737, 0.0392], ["P", 0.3758, 0.6333, 0.0376], ["P", 0.6183, 0.3836, 0.033], ["P", 0.8829, 0.1188, 0.0297], ["P", 0.6358, 0.882, 0.0326], ["P", 0.8631, 0.6164, 0.0332], ["In", 0.0522, 0.2171, 0.9979], ["In", 0.2575, 0.9868, 0.0039], ["In", 0.0126, 0.7382, 0.0055], ["In", 0.2435, 0.5111, 0.0047], ["In", 0.4576, 0.2849, 0.0014], ["In", 0.7958, 0.9522, 0.9922], ["In", 0.484, 0.7729, 0.0013], ["In", 0.6945, 0.5454, 0.9947], ["Ba", 0.9057, 0.5658, 0.5228], ["Ba", 0.0245, 0.8831, 0.5238], ["Ba", 0.9773, 0.5098, 0.6958], ["O", 0.1112, 0.8918, 0.4678], ["O", 0.3562, 0.3442, 0.3904], ["O", 0.944, 0.8539, 0.611], ["O", 0.1218, 0.18, 0.8796], ["O", 0.8674, 0.0345, 0.5498], ["O", 0.4255, 0.0816, 0.7231], ["O", 0.9913, 0.2871, 0.9553], ["O", 0.1701, 0.104, 0.9745], ["O", 0.3755, 0.1119, 0.4867], ["O", 0.0842, 0.671, 0.5425], ["Ba", 0.7674, 0.464, 0.8823], ["Ba", 0.1044, 0.6923, 0.6065], ["Ba", 0.226, 0.7295, 0.9265], ["Ba", 0.1074, 0.9257, 0.8445], ["O", 0.9196, 0.9142, 0.3892], ["O", 0.9047, 0.198, 0.6312], ["O", 0.5694, 0.5394, 0.8742], ["Ba", 0.3122, 0.6058, 0.682], ["O", 0.4207, 0.6383, 0.8019], ["Ba", 0.444, 0.7779, 0.6043], ["Ba", 0.6589, 0.7565, 0.7312], ["Ba", 0.0358, 0.7744, 0.7497], ["O", 0.6114, 0.8529, 0.785], ["O", 0.1977, 0.6433, 0.732], ["O", 0.5322, 0.2276, 0.9587], ["Ba", 0.0113, 0.0482, 0.5963], ["O", 0.0961, 0.8684, 0.9033], ["O", 0.8338, 0.4, 0.5646], ["O", 0.8549, 0.5457, 0.6422], ["O", 0.5761, 0.1666, 0.5533], ["O", 0.5795, 0.3936, 0.6221], ["Ba", 0.5183, 0.784, 0.4185], ["Ba", 0.7572, 0.866, 0.5764], ["Ba", 0.4388, 0.2281, 0.6786], ["Ba", 0.4568, 0.8766, 0.8402], ["O", 0.8701, 0.3822, 0.3842], ["O", 0.4935, 0.827, 0.4768], ["O", 0.851, 0.3502, 0.7134], ["Ba", 0.195, 0.3428, 0.9187], ["O", 0.3896, 0.7335, 0.8861], ["O", 0.5234, 0.5396, 0.4077], ["O", 0.7652, 0.0155, 0.9464], ["O", 0.9127, 0.8339, 0.9744], ["Ba", 0.2657, 0.1007, 0.7618], ["O", 0.7342, 0.1749, 0.8038], ["O", 0.6606, 0.1591, 0.3863], ["Ba", 0.978, 0.3892, 0.6127], ["Ba", 0.8087, 0.3663, 0.776], ["Ba", 0.2433, 0.9649, 0.4213], ["Ba", 0.3425, 0.7885, 0.7595], ["O", 0.6744, 0.1531, 0.4705], ["O", 0.953, 0.2238, 0.4739], ["O", 0.3954, 0.2739, 0.7992], ["O", 0.2851, 0.7553, 0.4104], ["Ba", 0.4054, 0.0782, 0.9348], ["O", 0.7237, 0.9475, 0.7136], ["O", 0.4572, 0.896, 0.5528], ["O", 0.3032, 0.3135, 0.5537], ["O", 0.9878, 0.785, 0.814], ["Ba", 0.5048, 0.4217, 0.9297], ["O", 0.5768, 0.6559, 0.9734], ["Ba", 0.3315, 0.5203, 0.44], ["O", 0.8969, 0.4331, 0.8317], ["Ba", 0.4995, 0.1839, 0.4346], ["O", 0.0921, 0.5938, 0.3888], ["Ba", 0.9663, 0.5113, 0.9479], ["Ba", 0.6857, 0.2198, 0.6057], ["Ba", 0.8815, 0.8194, 0.9082], ["Ba", 0.4716, 0.3044, 0.5164], ["O", 0.2971, 0.9759, 0.8109], ["O", 0.9019, 0.0056, 0.8657], ["Ba", 0.3702, 0.0863, 0.5769], ["Ba", 0.7383, 0.5296, 0.4198], ["Ba", 0.5685, 0.9592, 0.6694], ["O", 0.1695, 0.9342, 0.7346], ["O", 0.4519, 0.7945, 0.7051], ["O", 0.7454, 0.4667, 0.9523], ["Ba", 0.2797, 0.927, 0.6804], ["O", 0.9087, 0.5619, 0.4593], ["O", 0.9063, 0.615, 0.898], ["O", 0.8705, 0.6742, 0.7175], ["O", 0.3946, 0.0634, 0.6379], ["O", 0.1659, 0.4976, 0.6356], ["O", 0.1721, 0.536, 0.8961], ["Ba", 0.8127, 0.219, 0.5221], ["O", 0.3724, 0.8852, 0.9761], ["O", 0.6479, 0.1912, 0.6716], ["Ba", 0.6081, 0.0561, 0.7574], ["Ba", 0.0254, 0.0645, 0.9229], ["O", 0.462, 0.9993, 0.4054], ["Ba", 0.5399, 0.6732, 0.5193], ["Ba", 0.419, 0.4515, 0.7632], ["O", 0.3816, 0.3279, 0.8898], ["Ba", 0.923, 0.2189, 0.8497], ["O", 0.4353, 0.5125, 0.4924], ["Ba", 0.3568, 0.5433, 0.8572], ["Ba", 0.5748, 0.2941, 0.8307], ["Ba", 0.3698, 0.429, 0.6054], ["Ba", 0.8044, 0.9032, 0.8176], ["O", 0.1679, 0.0201, 0.5474], ["Ba", 0.1724, 0.198, 0.5049], ["O", 0.1247, 0.6216, 0.9814], ["O", 0.6868, 0.8298, 0.8666], ["O", 0.6197, 0.4475, 0.7891], ["Ba", 0.5872, 0.0016, 0.5091], ["O", 0.4615, 0.4398, 0.702], ["Ba", 0.9961, 0.7407, 0.4327], ["Ba", 0.5793, 0.7199, 0.9094], ["O", 0.3452, 0.4002, 0.9769], ["Ba", 0.8355, 0.1135, 0.4336], ["Ba", 0.621, 0.6388, 0.8165], ["Ba", 0.3128, 0.8997, 0.5046], ["Ba", 0.8379, 0.765, 0.6588], ["Ba", 0.6898, 0.0513, 0.8879], ["O", 0.2639, 0.7705, 0.6388], ["O", 0.1916, 0.4033, 0.4787], ["Ba", 0.2499, 0.5192, 0.5281], ["Ba", 0.0267, 0.3909, 0.4419], ["O", 0.7453, 0.6869, 0.5441], ["O", 0.7697, 0.2523, 0.8944], ["Ba", 0.6999, 0.5463, 0.5945], ["O", 0.7487, 0.7347, 0.4101], ["O", 0.471, 0.0469, 0.8799], ["O", 0.4326, 0.5936, 0.5733], ["Ba", 0.8448, 0.1525, 0.6889], ["Ba", 0.7623, 0.2424, 0.9573], ["Ba", 0.6642, 0.4221, 0.6799], ["Ba", 0.3156, 0.1703, 0.8494], ["O", 0.1381, 0.1197, 0.3848], ["O", 0.6549, 0.8073, 0.6298], ["Ba", 0.0268, 0.592, 0.8478]]}, "structure_after_r2scan": {"lattice_angstrom": [[11.81, 0.0, 0.0], [0.0, 11.81, 0.0], [0.0, 0.0, 40.793]], "sites_fractional": [["In", 0.0251, 0.0125, 0.3605], ["In", 0.246, 0.2359, 0.3619], ["In", 0.9884, 0.4931, 0.3572], ["In", 0.2159, 0.7052, 0.3658], ["In", 0.5446, 0.0396, 0.3631], ["In", 0.7643, 0.2662, 0.3574], ["In", 0.4648, 0.4631, 0.3651], ["In", 0.7922, 0.806, 0.3672], ["P", 0.1261, 0.3695, 0.3257], ["P", 0.3846, 0.1234, 0.3263], ["P", 0.1342, 0.8658, 0.3274], ["P", 0.3697, 0.6164, 0.3286], ["P", 0.6196, 0.3817, 0.3262], ["P", 0.8846, 0.1267, 0.3254], ["P", 0.635, 0.882, 0.3289], ["P", 0.868, 0.6389, 0.3278], ["In", 0.0025, 0.2513, 0.2885], ["In", 0.2545, 0.9979, 0.2909], ["In", 0.0013, 0.7517, 0.2902], ["In", 0.2495, 0.4989, 0.2897], ["In", 0.5008, 0.2517, 0.2894], ["In", 0.7535, 0.0028, 0.2898], ["In", 0.4997, 0.7493, 0.2925], ["In", 0.7495, 0.5067, 0.2907], ["P", 0.125, 0.125, 0.2533], ["P", 0.375, 0.375, 0.2533], ["P", 0.125, 0.625, 0.2533], ["P", 0.375, 0.875, 0.2533], ["P", 0.625, 0.125, 0.2533], ["P", 0.875, 0.375, 0.2533], ["P", 0.625, 0.625, 0.2533], ["P", 0.875, 0.875, 0.2533], ["In", 0.0, 0.0, 0.2171], ["In", 0.25, 0.25, 0.2171], ["In", 0.0, 0.5, 0.2171], ["In", 0.25, 0.75, 0.2171], ["In", 0.5, 0.0, 0.2171], ["In", 0.75, 0.25, 0.2171], ["In", 0.5, 0.5, 0.2171], ["In", 0.75, 0.75, 0.2171], ["P", 0.125, 0.375, 0.1809], ["P", 0.375, 0.125, 0.1809], ["P", 0.125, 0.875, 0.1809], ["P", 0.375, 0.625, 0.1809], ["P", 0.625, 0.375, 0.1809], ["P", 0.875, 0.125, 0.1809], ["P", 0.625, 0.875, 0.1809], ["P", 0.875, 0.625, 0.1809], ["In", 0.0, 0.25, 0.1448], ["In", 0.25, 0.0, 0.1448], ["In", 0.0, 0.75, 0.1448], ["In", 0.25, 0.5, 0.1448], ["In", 0.5, 0.25, 0.1448], ["In", 0.75, 0.0, 0.1448], ["In", 0.5, 0.75, 0.1448], ["In", 0.75, 0.5, 0.1448], ["P", 0.125, 0.125, 0.1086], ["P", 0.375, 0.375, 0.1086], ["P", 0.125, 0.625, 0.1086], ["P", 0.375, 0.875, 0.1086], ["P", 0.625, 0.125, 0.1086], ["P", 0.875, 0.375, 0.1086], ["P", 0.625, 0.625, 0.1086], ["P", 0.875, 0.875, 0.1086], ["In", 0.9966, 0.0032, 0.0722], ["In", 0.2495, 0.2496, 0.0733], ["In", 0.9932, 0.4986, 0.0712], ["In", 0.2502, 0.7499, 0.074], ["In", 0.5059, 0.0008, 0.0712], ["In", 0.7513, 0.2493, 0.069], ["In", 0.4991, 0.5021, 0.0725], ["In", 0.7483, 0.75, 0.0709], ["P", 0.1222, 0.3695, 0.0366], ["P", 0.3725, 0.1247, 0.0364], ["P", 0.1255, 0.873, 0.0384], ["P", 0.3739, 0.6323, 0.0371], ["P", 0.616, 0.3824, 0.0328], ["P", 0.8816, 0.1171, 0.0301], ["P", 0.6337, 0.8816, 0.0322], ["P", 0.8594, 0.6138, 0.0329], ["In", 0.0474, 0.2162, 0.9974], ["In", 0.2556, 0.9865, 0.002], ["In", 0.0105, 0.7355, 0.0054], ["In", 0.2405, 0.5094, 0.0041], ["In", 0.4548, 0.2816, 0.0011], ["In", 0.7965, 0.9506, 0.9924], ["In", 0.4801, 0.7735, 0.0005], ["In", 0.6888, 0.5432, 0.9935], ["Ba", 0.8904, 0.5747, 0.5201], ["Ba", 0.9895, 0.8895, 0.5222], ["Ba", 0.9445, 0.5148, 0.6957], ["O", 0.0983, 0.8828, 0.4682], ["O", 0.3559, 0.3428, 0.388], ["O", 0.916, 0.854, 0.6054], ["O", 0.1021, 0.1723, 0.8789], ["O", 0.8513, 0.0396, 0.5482], ["O", 0.3997, 0.0698, 0.7204], ["O", 0.9828, 0.2869, 0.9555], ["O", 0.1629, 0.1026, 0.9735], ["O", 0.3623, 0.1253, 0.4788], ["O", 0.0773, 0.6825, 0.5376], ["Ba", 0.7519, 0.4572, 0.8813], ["Ba", 0.0759, 0.6822, 0.6037], ["Ba", 0.2147, 0.726, 0.9255], ["Ba", 0.0829, 0.9166, 0.843], ["O", 0.9161, 0.9114, 0.3886], ["O", 0.8809, 0.1938, 0.6294], ["O", 0.5481, 0.5221, 0.8719], ["Ba", 0.2746, 0.5879, 0.6796], ["O", 0.3918, 0.6156, 0.7999], ["Ba", 0.4176, 0.766, 0.6043], ["Ba", 0.6235, 0.7591, 0.7281], ["Ba", 0.9943, 0.7712, 0.7482], ["O", 0.5883, 0.8431, 0.7853], ["O", 0.1394, 0.6309, 0.727], ["O", 0.5287, 0.2234, 0.9586], ["Ba", 0.9911, 0.0454, 0.5952], ["O", 0.0808, 0.861, 0.9021], ["O", 0.83, 0.408, 0.5615], ["O", 0.8719, 0.564, 0.6367], ["O", 0.5538, 0.1627, 0.5525], ["O", 0.5712, 0.4171, 0.6185], ["Ba", 0.5001, 0.7777, 0.4188], ["Ba", 0.7196, 0.8811, 0.5728], ["Ba", 0.3978, 0.2162, 0.6766], ["Ba", 0.4402, 0.8693, 0.8382], ["O", 0.8688, 0.3858, 0.3822], ["O", 0.4388, 0.8215, 0.4755], ["O", 0.8151, 0.3481, 0.7117], ["Ba", 0.1738, 0.3324, 0.9179], ["O", 0.3741, 0.7218, 0.884], ["O", 0.5164, 0.5386, 0.4072], ["O", 0.7729, 0.0173, 0.9469], ["O", 0.9097, 0.8297, 0.9741], ["Ba", 0.2437, 0.0836, 0.7605], ["O", 0.7172, 0.1613, 0.8038], ["O", 0.6633, 0.1556, 0.3851], ["Ba", 0.9704, 0.3831, 0.6114], ["Ba", 0.7872, 0.3531, 0.7747], ["Ba", 0.2541, 0.9681, 0.4316], ["Ba", 0.2989, 0.7617, 0.7578], ["O", 0.655, 0.1537, 0.4696], ["O", 0.9354, 0.2056, 0.4718], ["O", 0.3829, 0.2497, 0.798], ["O", 0.2736, 0.7574, 0.4098], ["Ba", 0.3892, 0.0951, 0.9296], ["O", 0.6906, 0.9557, 0.7117], ["O", 0.4372, 0.8876, 0.553], ["O", 0.2848, 0.3037, 0.55], ["O", 0.9607, 0.7735, 0.8136], ["Ba", 0.4924, 0.4115, 0.9281], ["O", 0.5737, 0.657, 0.9729], ["Ba", 0.3143, 0.5147, 0.4383], ["O", 0.8775, 0.4226, 0.8308], ["Ba", 0.4931, 0.1988, 0.4308], ["O", 0.0931, 0.5938, 0.3864], ["Ba", 0.9591, 0.5126, 0.9464], ["Ba", 0.6685, 0.2327, 0.6029], ["Ba", 0.8666, 0.8119, 0.9072], ["Ba", 0.4565, 0.3032, 0.5142], ["O", 0.2722, 0.9647, 0.8109], ["O", 0.8812, 0.9968, 0.8663], ["Ba", 0.3515, 0.0798, 0.5758], ["Ba", 0.7341, 0.5348, 0.4172], ["Ba", 0.5448, 0.9646, 0.6657], ["O", 0.1442, 0.9199, 0.7349], ["O", 0.4113, 0.7731, 0.7049], ["O", 0.7365, 0.4655, 0.9509], ["Ba", 0.2553, 0.91, 0.6795], ["O", 0.8987, 0.5584, 0.4568], ["O", 0.8911, 0.6084, 0.8964], ["O", 0.8275, 0.6749, 0.7148], ["O", 0.364, 0.0473, 0.6367], ["O", 0.1621, 0.4802, 0.6284], ["O", 0.1554, 0.5295, 0.8959], ["Ba", 0.7915, 0.2171, 0.52], ["O", 0.3665, 0.8813, 0.9748], ["O", 0.612, 0.1929, 0.6655], ["Ba", 0.5778, 0.0501, 0.7578], ["Ba", 0.0097, 0.0553, 0.9233], ["O", 0.4684, 0.9978, 0.4062], ["Ba", 0.5164, 0.6706, 0.5183], ["Ba", 0.4011, 0.4272, 0.7627], ["O", 0.366, 0.2921, 0.8954], ["Ba", 0.9023, 0.2075, 0.8488], ["O", 0.416, 0.5079, 0.4905], ["Ba", 0.3361, 0.535, 0.8562], ["Ba", 0.5612, 0.2762, 0.8319], ["Ba", 0.3538, 0.4281, 0.6008], ["Ba", 0.7775, 0.8965, 0.8177], ["O", 0.1542, 0.006, 0.5447], ["Ba", 0.1639, 0.1855, 0.5028], ["O", 0.1203, 0.6184, 0.9809], ["O", 0.667, 0.8235, 0.8676], ["O", 0.5991, 0.4312, 0.7882], ["Ba", 0.5281, 0.0037, 0.5025], ["O", 0.4249, 0.4215, 0.7001], ["Ba", 0.0011, 0.7378, 0.4316], ["Ba", 0.5634, 0.7063, 0.9076], ["O", 0.3409, 0.3967, 0.9769], ["Ba", 0.8154, 0.0876, 0.4354], ["Ba", 0.5954, 0.6238, 0.8135], ["Ba", 0.265, 0.8371, 0.5158], ["Ba", 0.8191, 0.7752, 0.6561], ["Ba", 0.6749, 0.0411, 0.8904], ["O", 0.234, 0.7557, 0.6375], ["O", 0.1755, 0.3962, 0.4742], ["Ba", 0.2252, 0.5083, 0.5259], ["Ba", 0.0058, 0.3747, 0.4411], ["O", 0.7261, 0.6954, 0.5409], ["O", 0.7504, 0.2461, 0.8935], ["Ba", 0.7077, 0.5597, 0.5937], ["O", 0.7349, 0.7425, 0.4099], ["O", 0.4602, 0.0443, 0.8755], ["O", 0.3838, 0.6006, 0.5659], ["Ba", 0.8083, 0.1524, 0.6866], ["Ba", 0.7556, 0.2413, 0.957], ["Ba", 0.6256, 0.4198, 0.679], ["Ba", 0.2935, 0.1564, 0.8472], ["O", 0.1437, 0.1142, 0.3855], ["O", 0.6338, 0.8045, 0.6275], ["Ba", 0.008, 0.5837, 0.8458]]}, "definitions": "The barrier for holes is the channel's valence edge less the insulator's, and that for electrons is the insulator's conduction edge less the channel's. By our own rule, the glass's valence edge passes over one filled level for every 20 anions, which in oxides usually puts it 0.2 to 0.7 eV under the highest, and with nitrogen can put it further. Its conduction edge passes over up to as many empty levels that are spread over fewer than ten atoms.", "run_times": ["r²SCAN and HSE06 on the channel's crystal in our DFT code (8 atoms): 28 s on 16 vCPUs (AMD EPYC).", "melt, quench and vibrations of the glass with PET-MAD, 6 runs (88 atoms): 935 to 1,506 s each on 4 vCPUs (AMD EPYC).", "r²SCAN relaxation of the glass in our DFT code, 6 runs (88 atoms): 201 to 2,735 s each on 16 vCPUs (AMD EPYC, Intel Xeon).", "levels of the glass in our DFT code, once with HSE06 and twice with dielectric-dependent PBE0, 6 runs (88 atoms): 299 to 526 s each on 16 vCPUs (AMD EPYC, Intel Xeon).", "melt and quench of the insulator on the channel with PET-MAD, 10 runs (222 atoms): 488 to 3,494 s each on 16 vCPUs (AMD EPYC, Intel Xeon).", "r²SCAN relaxation of the stack in our DFT code, 10 runs (222 atoms): 439 to 850 s each on 16 vCPUs (AMD EPYC, Intel Xeon)."]}